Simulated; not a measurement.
{"formula": "Ba2AuBi", "space_group": "Fm-3m", "property": "relaxed structure and formation energy", "method": {"name": "r²SCAN+rVV10", "program": "dft", "known_error": "On compounds with a large volume per atom in our tests, it missed measured formation enthalpies by 0.06 eV per atom and volumes by 1.7% on average. Its competing phases and elements may have used one too. Put on one zero, their energies agreed within 0.13 meV per atom in nine of ten, but about one magnetic run in fifty ended in another state."}, "notes": ["A learned potential took the relaxation's first steps, and DFT finished it. No distortion of lower symmetry was looked for, except any that an order of spins or orbitals brings, so the crystal may be unstable against one.", "The values with spin–orbit coupling rest on a further run, with no atom moved. All the others leave it out. In our tests on four compounds of Pb, formation energies lay 0.12 eV per atom below measured enthalpies on average without the coupling, and 0.03 below with it.", "The hull is built from a list of measured and predicted phases of these elements, in the same method. Most of those were relaxed by a learned potential and then loosely by DFT, which in a few left the potential's cell as it was.", "In our tests the cohesive energies of 22 transition metals missed by 0.4 eV per atom on average, and a compound carries its elements' errors in proportion.", "Without spin–orbit coupling, which lowers free atoms of Tl, Pb, Bi and Po, the cohesive energy is too high.", "The formation energy is relative to bcc Ba, fcc Au and rhombohedral Bi.", "Our list of phases has no other structure of this formula, so none was compared.", "The relaxed crystal is itself among the listed phases, one from the Materials Project.", "Without spin–orbit coupling, the gap in r²SCAN+rVV10 of a compound of Pb, Bi or Po can be far wider than the real one, as it is in PbTe and Bi₂Te₃.", "With spin–orbit coupling a gap in r²SCAN+rVV10 is usually too narrow, so it needn't be nearer the real one than the gap without."], "caution": "Some of these results are doubtful; see the notes after them.", "values": {"formation_energy_eV_per_atom": -1.026, "energy_above_hull_meV_per_atom": 24, "cohesive_energy_eV_per_atom": 3.73, "band_gap_eV": 0.69, "gap_is_direct": false, "least_direct_gap_eV": 1.06, "density_g_per_cm3": 7.97, "volume_Å3_per_atom": 35.46, "magnetic_order": "none", "formation_energy_with_spin_orbit_eV_per_atom": -1.003, "band_gap_with_spin_orbit_eV": 0.51, "least_direct_gap_with_spin_orbit_eV": 0.76, "dimensions_of_bonding": 3, "is_polar": false, "nearest_neighbours_Å": {"Ba–Au": 3.58, "Ba–Bi": 3.58}, "neighbours": {"Ba": "4 Bi at 3.58 Å, 4 Au at 3.58 Å and 6 Ba at 4.14 Å", "Au": "8 Ba at 3.58 Å [cube]", "Bi": "8 Ba at 3.58 Å [cube]"}, "lowest_mixture_of_other_formulas": [{"formula": "Ba5AuBi3", "space_group": "P6_3/mcm", "share_of_atoms": 0.75, "formation_energy_eV_per_atom": -1.143, "structure_is_from": "our own calculations"}, {"formula": "BaAu2", "space_group": "P6/mmm", "share_of_atoms": 0.25, "formation_energy_eV_per_atom": -0.771, "structure_is_from": "the Materials Project"}], "energy_above_that_mixture_meV_per_atom": 24}, "structure": {"cell": {"a": 8.279}, "sites": [["Ba", "8c", 0.25, 0.25, 0.25], ["Au", "4a", 0, 0, 0], ["Bi", "4b", 0.5, 0.5, 0.5]], "relaxed_in": "r²SCAN+rVV10", "before_relaxation": {"source": "a calculated one from the Materials Project", "space_group": "Fm-3m", "cell": {"a": 8.392}, "sites": [["Ba", "8c", 0.25, 0.25, 0.25], ["Au", "4a", 0, 0, 0], ["Bi", "4b", 0.5, 0.5, 0.5]]}}, "notes_on_the_results": {"notes": ["With a gap as narrow as this crystal's, r²SCAN+rVV10 can put the wrong valley lowest, as it does in Ge.", "No moments survive from a start with parallel spins.", "The band gap is indirect, from L to a point near k = (0.44, 0, 0). The least direct gap lies at a point near k = (0.44, 0, 0). Here k is in the reciprocal axes of the conventional cell.", "Spin–orbit coupling changes the gap little, and narrows the direct gaps little on average, so the bands are taken not to be inverted by it."]}, "run_times": {"relaxation_and_ground_state": ["r²SCAN+rVV10 single point, 3 runs (4 atoms): from 3 s (5×5×5 k-mesh) to 8 s (8×8×8 k-mesh) on 4 vCPUs (Intel Xeon), summing to 18 s.", "r²SCAN+rVV10 relaxation, 2 runs (4 atoms): 4 s (5×5×5 k-mesh, 4 steps) and 7 s (7×7×7 k-mesh, 3 steps) on 4 vCPUs.", "r²SCAN+rVV10 single point with band energies, 3 runs (4 atoms, 6×6×6 k-mesh): from 4 s (bands at 18 k-points) to 9 s (bands at 49 k-points) on 4 vCPUs, summing to 17 s.", "r²SCAN+rVV10+SOC single point with band energies (4 atoms, 5×5×5 k-mesh, bands at 8 k-points): 8 s on 4 vCPUs (Intel Xeon 6975P-C).", "r²SCAN+rVV10+SOC single point with band energies (4 atoms, 5×5×5 k-mesh, with a search for the band edges over many further k-points): 5 s on 16 vCPUs (AMD EPYC).", "Together these used 4.9 vCPU-minutes."]}}